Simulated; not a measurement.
{"formula": "Rb3Ca2UO6", "space_group": "C2/m", "property": "magnetic ground state among collinear orders", "method": {"name": "r²SCAN+U (U = 1 eV on uranium)", "program": "dft", "known_error": "On oxides and halides of Ce and uranium we have tested it on only two measured magnets, which are too few to give its error."}, "notes": ["The moments are spins alone, and a site's is that within a sphere whose radius is about 0.4 of its atom's shortest bond.", "The values with spin–orbit coupling rest on a further run, with no atom moved and the spins started along c. All the others leave it out. A small change in an actinide's spin doesn't show that the coupling matters little.", "The moments on uranium are the spins alone, without the orbital moment, which opposes the spin and is usually as large or larger. The real moments on uranium, and their order, may be quite different, or they may vanish.", "In our tests on UO₂, CeO₂ and CeF₃, the gap in r²SCAN+U was about 1 to 3 eV too narrow (against the measured gaps in Chen and Kaltsoyannis, J. Phys. Chem. C 126, 11426, 2022; Lukens et al., Chemical Science, 2023; and Itoh et al., Journal of Luminescence, 2009).", "With spin–orbit coupling a gap in r²SCAN+U is usually too narrow, so it needn't be nearer the real one than the gap without."], "caution": "Some of these results are doubtful; see the notes after them.", "values": {"magnetic_order": "ferromagnetic", "kind_of_order_is_decided_in_this_method": false, "net_moment_μB_per_formula_unit": 1.0, "magnetisation_T": 0.056, "site_moments_μB": {"U": 0.91}, "with_spin_orbit": {"sizes_of_spin_moments_μB": {"U": 0.84}, "net_spin_moment_μB_per_formula_unit": 0.94}, "without_it_on_the_same_k_points": {"sizes_of_spin_moments_μB": {"U": 0.91}, "net_spin_moment_μB_per_formula_unit": 1.0}, "list_of_orders": [{"order": "spins opposed in none of the U–U pairs at 6.07 Å and all at 6.78 Å", "energy_meV_per_magnetic_atom": 0.0}, {"order": "parallel spins", "energy_meV_per_magnetic_atom": 0}, {"order": "spins opposed in 2/3 of the U–U pairs at 6.07 Å and all at 6.78 Å", "energy_meV_per_magnetic_atom": 0.2}, {"order": "spins opposed in 2/3 of the U–U pairs at 6.07 Å and none at 6.78 Å", "energy_meV_per_magnetic_atom": 0.2}]}, "structure": {"cell": {"a": 6.075, "b": 10.518, "c": 6.783, "beta": 107.27}, "sites": [["Rb", "2a", 0, 0, 0], ["Rb", "4g", 0, 0.3275, 0], ["Ca", "4h", 0, 0.1665, 0.5], ["U", "2d", 0, 0.5, 0.5], ["O", "4i", 0.2555, 0, 0.6804], ["O", "8j", 0.212, 0.3475, 0.678]], "relaxed_in": "r²SCAN+U (U = 1 eV on uranium)", "starting_structure": "a calculated one from the Alexandria database"}, "ground_state": {"method": "r²SCAN+U", "program": "dft", "energy_above_hull_meV_per_atom": 0}, "notes_on_the_results": {"notes": ["By their coarse meshes of k-points, the list's energies can be several meV off.", "The lowest orders that were compared lie within 1 meV per magnetic atom of each other, so in this method the crystal would order only below about 10 K, if at all, unless other pairs of spins couple more strongly.", "The magnetic order is undecided, since the lowest states are too close to rank with confidence. One of them has opposed spins and no net moment, and the values are for another.", "This is the lowest state found from seven collinear starts. The list's distances and energies, per U, are from rougher runs with fewer k-points, on the structure relaxed from parallel spins. With the full k-points, and relaxed only where that promised a gain, the best other state lies within 0.1 meV per U of it. The gap depends on the order: in r²SCAN+U and on the same k-points, another state, with opposed spins and no net moment, has a gap that is 0.09 eV wider. The list leaves out the state without moments, which lies at +850.", "The electrons with a U may settle in several states, and this is the lowest that a search found in this cell."]}}